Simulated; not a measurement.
{"material": "amorphous Sc₁O₁.₂₉N₀.₁₄ on InAlAs₂", "family": "amorphous insulators on silicon, germanium and other cubic channels", "design": {"channel": "InAlAs2", "host": "Sc", "guest": null, "share": 0.3, "nitrogen": 0.1}, "what": "one periodic stack of amorphous Sc₁O₁.₂₉N₀.₁₄ and InAlAs₂(001), with two interfaces", "formula": "Al24In24Sc62As40N10O90", "method": "A stack is periodic, with two abrupt interfaces on InAlAs₂(001), and has no native oxide, interlayer, hydrogen or fixed charge. Both of the channel's faces end in Al and In. The insulator has just enough extra anions to take the electrons of the faces' cut bonds. The channel is an unstrained, ordered cell of eight atoms, and not a random alloy. The insulator was melted and quenched between the faces by the learned potential PET-MAD, with every mass set to 25 u, under restraints that keep the channel whole, its back bonds free of anions, the anions apart and the film unpolarised. Then r²SCAN relaxed it for up to about eight steps at one k-point, with the channel's inner planes held, and lined up the two sides by the potentials at their atoms. The insulator's edges are medians over 6 cells of the glass alone, which PET-MAD quenched and r²SCAN relaxed. They are from PBE0 with 1/ε∞ of exact exchange, in one snapshot of PET-MAD's zero-point and 300 K vibrations. The channel's edges are HSE06's at r²SCAN's lattice, with the valence edge raised as spin–orbit coupling raises r²SCAN's. The code is our DFT code, but for the channel's lattice and spin–orbit shift and the glass's ε∞, which are VASP's.", "check_against_measurements": {"summary": "This method failed its check, against internal photoemission from one group on 12 channels and photoemission from seven groups on silicon. Between channels, a change in the insulator's conduction edge over the channel's valence edge was 0.68 eV off (root mean square), where 0.5 was allowed and predicting no change gives 0.70. A change of insulator was 0.69 eV off for electrons, against 0.64, and 0.87 for holes, against 0.92. Without silica, both were about twice as far off as predicting no change. Against internal photoemission, the conduction edges of insulators other than silica lay 0.5 eV too low on silicon, on average, and 0.5 eV too high on germanium. Barriers for holes were 0.7 eV too high on average, and Al₂O₃'s and HfO₂'s on silicon 0.9 to 2.3 eV too high. Nine of the alloy channels weren't compared, SiGe among them. The channel's gap, which the barrier for electrons subtracts, is unchecked, as are the density, the permittivity and the bonds.", "properties": {}}, "caveats": ["The potential feels no long-range field, and it sets where the ions near the interface end up, and so the interface's dipole. Melting eight pairs again in r²SCAN moved their mean barriers by up to 0.7 eV, and the standard errors leave that out.", "A stack has a gap if r²SCAN gives it over 0.3 eV at its one k-point. The others are averaged in, and the mean is unsound if they are the majority.", "By our own rule, a cell is partly crystallised if its cations' strongest Bragg peak is over half a perfect crystal's. Glassy ones have 0.15 to 0.4 of it, and some lie between.", "The hybrid's gaps of these glasses can miss those of real films by about 2 eV either way. Silica's is 9.9 eV against a measured 8.9 (Afanas'ev and Stesmans, 2000)."], "this_stack": {"electron_barrier_ev": 1.817, "hole_barrier_ev": 1.877, "r2scan_gap_at_one_k_point_ev": 2.054}, "mean_of_all_stacks": {"electron_barrier_ev": 1.767, "hole_barrier_ev": 1.927, "percent_with_a_gap": 100.0}, "partly_crystallised": false, "strongest_bragg_peak_of_the_cations": 0.184, "mean_atom_of_the_channel_faces": {"bonds_to_insulator_anions": 2.0, "bonds_to_insulator_cations": 0.25, "bonds_along_the_face": 0.0, "share_with_under_four_bonds": 0.0}, "largest_force_left_ev_angstrom": 0.338, "quench_ps": 13.8, "structure_from_learned_potential": {"lattice_angstrom": [[11.771, 0.0, 0.0], [0.0, 11.771, 0.0], [0.0, 0.0, 32.718]], "sites_fractional": [["Al", 0.0413, 0.0133, 0.4459], ["In", 0.2305, 0.24, 0.4413], ["Al", 0.9723, 0.4895, 0.4623], ["In", 0.2807, 0.7862, 0.441], ["Al", 0.497, 0.9916, 0.452], ["In", 0.7674, 0.2731, 0.4423], ["Al", 0.499, 0.5322, 0.4613], ["In", 0.7266, 0.7287, 0.45], ["As", 0.1011, 0.3871, 0.4069], ["As", 0.3973, 0.1316, 0.4067], ["As", 0.121, 0.8771, 0.3986], ["As", 0.3945, 0.6287, 0.4047], ["As", 0.6036, 0.3881, 0.4101], ["As", 0.8949, 0.1234, 0.4047], ["As", 0.6153, 0.876, 0.4043], ["As", 0.8847, 0.6224, 0.4093], ["Al", 0.0027, 0.2545, 0.3594], ["In", 0.2606, 0.0099, 0.3584], ["Al", 0.9967, 0.7459, 0.3602], ["In", 0.2493, 0.5013, 0.3617], ["Al", 0.5053, 0.2567, 0.3608], ["In", 0.7527, 0.0009, 0.3596], ["Al", 0.5036, 0.753, 0.3586], ["In", 0.7484, 0.5013, 0.3615], ["As", 0.1142, 0.125, 0.3148], ["As", 0.3858, 0.375, 0.3148], ["As", 0.1142, 0.625, 0.3148], ["As", 0.3858, 0.875, 0.3148], ["As", 0.6142, 0.125, 0.3148], ["As", 0.8858, 0.375, 0.3148], ["As", 0.6142, 0.625, 0.3148], ["As", 0.8858, 0.875, 0.3148], ["Al", 0.0, 0.0, 0.2698], ["In", 0.25, 0.25, 0.2698], ["Al", 0.0, 0.5, 0.2698], ["In", 0.25, 0.75, 0.2698], ["Al", 0.5, 0.0, 0.2698], ["In", 0.75, 0.25, 0.2698], ["Al", 0.5, 0.5, 0.2698], ["In", 0.75, 0.75, 0.2698], ["As", 0.1142, 0.375, 0.2249], ["As", 0.3858, 0.125, 0.2249], ["As", 0.1142, 0.875, 0.2249], ["As", 0.3858, 0.625, 0.2249], ["As", 0.6142, 0.375, 0.2249], ["As", 0.8858, 0.125, 0.2249], ["As", 0.6142, 0.875, 0.2249], ["As", 0.8858, 0.625, 0.2249], ["Al", 0.0, 0.25, 0.1799], ["In", 0.25, 0.0, 0.1799], ["Al", 0.0, 0.75, 0.1799], ["In", 0.25, 0.5, 0.1799], ["Al", 0.5, 0.25, 0.1799], ["In", 0.75, 0.0, 0.1799], ["Al", 0.5, 0.75, 0.1799], ["In", 0.75, 0.5, 0.1799], ["As", 0.1142, 0.125, 0.1349], ["As", 0.3858, 0.375, 0.1349], ["As", 0.1142, 0.625, 0.1349], ["As", 0.3858, 0.875, 0.1349], ["As", 0.6142, 0.125, 0.1349], ["As", 0.8858, 0.375, 0.1349], ["As", 0.6142, 0.625, 0.1349], ["As", 0.8858, 0.875, 0.1349], ["Al", 0.9995, 0.0017, 0.0907], ["In", 0.2525, 0.2498, 0.0869], ["Al", 0.9972, 0.5047, 0.0898], ["In", 0.2573, 0.7448, 0.0888], ["Al", 0.4954, 0.004, 0.0888], ["In", 0.7502, 0.2495, 0.0888], ["Al", 0.5028, 0.496, 0.0872], ["In", 0.7449, 0.7533, 0.0881], ["As", 0.1128, 0.3838, 0.0445], ["As", 0.395, 0.1329, 0.0378], ["As", 0.121, 0.8825, 0.0488], ["As", 0.3909, 0.6192, 0.0397], ["As", 0.6204, 0.373, 0.0401], ["As", 0.8839, 0.1184, 0.0431], ["As", 0.5946, 0.8701, 0.0437], ["As", 0.889, 0.6344, 0.0413], ["Al", 0.9775, 0.2733, 0.0032], ["In", 0.2654, 0.9864, 0.0], ["Al", 0.0311, 0.7479, 0.0013], ["In", 0.2271, 0.5265, 0.9969], ["Al", 0.5419, 0.2297, 0.9885], ["In", 0.7396, 0.9883, 0.0023], ["Al", 0.4613, 0.7712, 0.9914], ["In", 0.7653, 0.4956, 0.997], ["O", 0.9084, 0.2463, 0.7349], ["O", 0.5379, 0.7445, 0.9462], ["Sc", 0.9432, 0.5982, 0.557], ["Sc", 0.399, 0.6624, 0.6017], ["Sc", 0.2841, 0.6284, 0.529], ["Sc", 0.9496, 0.1881, 0.6767], ["O", 0.8131, 0.109, 0.6406], ["O", 0.4957, 0.8031, 0.7303], ["O", 0.2501, 0.2145, 0.5732], ["O", 0.3627, 0.281, 0.726], ["Sc", 0.3959, 0.4733, 0.7361], ["Sc", 0.3962, 0.7242, 0.6912], ["O", 0.3239, 0.4891, 0.5773], ["Sc", 0.5449, 0.9139, 0.6181], ["O", 0.3973, 0.894, 0.4711], ["O", 0.476, 0.2348, 0.5451], ["Sc", 0.9925, 0.7264, 0.8503], ["O", 0.3999, 0.9635, 0.5719], ["O", 0.1596, 0.226, 0.7804], ["Sc", 0.5553, 0.0356, 0.8317], ["Sc", 0.7234, 0.2539, 0.6294], ["O", 0.246, 0.7251, 0.5784], ["N", 0.4094, 0.8051, 0.636], ["Sc", 0.2743, 0.0305, 0.7882], ["Sc", 0.1257, 0.9956, 0.6936], ["Sc", 0.369, 0.1252, 0.6909], ["O", 0.0815, 0.9173, 0.7508], ["O", 0.6135, 0.8263, 0.5681], ["Sc", 0.1841, 0.2133, 0.6312], ["N", 0.3135, 0.8538, 0.7947], ["O", 0.7117, 0.4799, 0.846], ["O", 0.5709, 0.0886, 0.6013], ["Sc", 0.0587, 0.5549, 0.7767], ["O", 0.9752, 0.9446, 0.4867], ["Sc", 0.9863, 0.2541, 0.7887], ["O", 0.232, 0.7107, 0.7048], ["Sc", 0.4161, 0.5037, 0.8316], ["O", 0.1301, 0.6992, 0.8022], ["O", 0.63, 0.3692, 0.6591], ["O", 0.8228, 0.2992, 0.8122], ["O", 0.9243, 0.6095, 0.8135], ["O", 0.7617, 0.0027, 0.7354], ["O", 0.3959, 0.4863, 0.4958], ["Sc", 0.2541, 0.751, 0.8439], ["Sc", 0.2047, 0.2564, 0.8422], ["N", 0.4851, 0.9816, 0.888], ["O", 0.9101, 0.1002, 0.8056], ["O", 0.202, 0.7426, 0.4956], ["O", 0.8862, 0.3718, 0.9789], ["Sc", 0.4634, 0.7669, 0.7894], ["Sc", 0.165, 0.8068, 0.9304], ["Sc", 0.5976, 0.9391, 0.7295], ["O", 0.1349, 0.1776, 0.6913], ["O", 0.1967, 0.0043, 0.9389], ["O", 0.2805, 0.2042, 0.8982], ["Sc", 0.7043, 0.7272, 0.9211], ["Sc", 0.1013, 0.1337, 0.9125], ["O", 0.5132, 0.0882, 0.72], ["O", 0.9556, 0.0207, 0.6966], ["Sc", 0.631, 0.0169, 0.921], ["O", 0.8468, 0.7622, 0.8829], ["O", 0.788, 0.0088, 0.5507], ["O", 0.6267, 0.7635, 0.8681], ["N", 0.4158, 0.5463, 0.6723], ["O", 0.7407, 0.2575, 0.5698], ["O", 0.7747, 0.7699, 0.7647], ["Sc", 0.7478, 0.8094, 0.8234], ["Sc", 0.3511, 0.3507, 0.5347], ["O", 0.9792, 0.4796, 0.8909], ["Sc", 0.7714, 0.1609, 0.7625], ["O", 0.6103, 0.6147, 0.4819], ["O", 0.4995, 0.3091, 0.9471], ["O", 0.7307, 0.5693, 0.6834], ["N", 0.1858, 0.0597, 0.8436], ["Sc", 0.5061, 0.2205, 0.7639], ["O", 0.1202, 0.8743, 0.6465], ["O", 0.2181, 0.4746, 0.7395], ["Sc", 0.1545, 0.4993, 0.8907], ["O", 0.7132, 0.5513, 0.9376], ["O", 0.0183, 0.5681, 0.5032], ["Sc", 0.8294, 0.6435, 0.727], ["Sc", 0.0242, 0.9923, 0.8376], ["O", 0.7475, 0.1739, 0.4946], ["Sc", 0.1437, 0.1406, 0.5305], ["O", 0.2498, 0.454, 0.9389], ["Sc", 0.3121, 0.0244, 0.8895], ["N", 0.2737, 0.4214, 0.853], ["Sc", 0.1468, 0.562, 0.6903], ["O", 0.1527, 0.9741, 0.5551], ["O", 0.0522, 0.2625, 0.8722], ["Sc", 0.2595, 0.893, 0.6073], ["O", 0.0244, 0.4108, 0.8034], ["O", 0.7641, 0.8402, 0.4972], ["O", 0.4973, 0.3943, 0.784], ["O", 0.1441, 0.0983, 0.4675], ["O", 0.5573, 0.5837, 0.5965], ["Sc", 0.4698, 0.8029, 0.8932], ["O", 0.706, 0.0463, 0.8675], ["O", 0.6399, 0.9132, 0.6687], ["Sc", 0.8202, 0.1647, 0.8572], ["Sc", 0.1906, 0.7926, 0.7561], ["O", 0.145, 0.6671, 0.8852], ["O", 0.2874, 0.0532, 0.639], ["N", 0.8649, 0.335, 0.6558], ["O", 0.4159, 0.6043, 0.7714], ["Sc", 0.9835, 0.7764, 0.6387], ["O", 0.6711, 0.2869, 0.7389], ["O", 0.7798, 0.6536, 0.5548], ["O", 0.3371, 0.8378, 0.9755], ["Sc", 0.986, 0.4345, 0.6289], ["O", 0.8719, 0.8969, 0.6151], ["Sc", 0.0864, 0.8469, 0.5245], ["O", 0.9411, 0.4235, 0.5698], ["Sc", 0.6788, 0.3964, 0.7922], ["O", 0.7898, 0.2993, 0.8965], ["Sc", 0.8745, 0.2993, 0.5346], ["O", 0.5947, 0.8975, 0.7978], ["O", 0.0033, 0.837, 0.9596], ["O", 0.9949, 0.6082, 0.6212], ["O", 0.6284, 0.1171, 0.9721], ["O", 0.4146, 0.1171, 0.8039], ["O", 0.4982, 0.4367, 0.8787], ["N", 0.746, 0.8987, 0.9443], ["N", 0.0014, 0.5863, 0.7196], ["O", 0.9732, 0.7745, 0.5594], ["O", 0.9182, 0.8647, 0.8136], ["O", 0.2304, 0.286, 0.5014], ["Sc", 0.4034, 0.138, 0.5923], ["Sc", 0.6127, 0.653, 0.5461], ["Sc", 0.9396, 0.3384, 0.9205], ["Sc", 0.1947, 0.3038, 0.7276], ["O", 0.0595, 0.8661, 0.8795], ["Sc", 0.4739, 0.8804, 0.5282], ["O", 0.88, 0.3791, 0.4772], ["Sc", 0.3279, 0.4206, 0.6352], ["O", 0.6366, 0.1656, 0.8021], ["Sc", 0.6272, 0.1449, 0.5429], ["Sc", 0.7664, 0.3989, 0.7033], ["O", 0.4385, 0.7054, 0.5377], ["Sc", 0.6564, 0.4259, 0.8998], ["Sc", 0.9052, 0.9008, 0.9166], ["Sc", 0.8857, 0.4616, 0.8382], ["O", 0.2751, 0.0209, 0.7252], ["O", 0.9764, 0.1661, 0.5395], ["Sc", 0.905, 0.8976, 0.7493], ["O", 0.5678, 0.0152, 0.4989], ["O", 0.0314, 0.1537, 0.6204], ["O", 0.138, 0.6712, 0.9758], ["Sc", 0.7986, 0.8285, 0.5593], ["N", 0.1588, 0.3996, 0.6528], ["O", 0.2977, 0.8445, 0.8916], ["O", 0.8879, 0.8021, 0.6926], ["O", 0.9452, 0.0608, 0.8901], ["Sc", 0.5936, 0.5285, 0.6524], ["Sc", 0.9138, 0.0638, 0.5908], ["O", 0.7707, 0.4927, 0.7574], ["Sc", 0.3692, 0.3539, 0.9108], ["O", 0.0361, 0.2244, 0.957], ["Sc", 0.8064, 0.954, 0.67], ["Sc", 0.8087, 0.0055, 0.4925], ["O", 0.3705, 0.2548, 0.6404], ["O", 0.409, 0.6815, 0.8478]]}, "structure_after_r2scan": {"lattice_angstrom": [[11.771, 0.0, 0.0], [0.0, 11.771, 0.0], [0.0, 0.0, 32.718]], "sites_fractional": [["Al", 0.0203, 0.0185, 0.4442], ["In", 0.2262, 0.2331, 0.4436], ["Al", 0.9781, 0.4764, 0.4665], ["In", 0.2792, 0.7845, 0.4453], ["Al", 0.5009, 0.9826, 0.4554], ["In", 0.7674, 0.2661, 0.4483], ["Al", 0.4969, 0.5224, 0.4628], ["In", 0.7244, 0.716, 0.4535], ["As", 0.1018, 0.382, 0.4079], ["As", 0.3961, 0.1257, 0.4097], ["As", 0.1177, 0.8752, 0.4021], ["As", 0.3923, 0.628, 0.407], ["As", 0.6048, 0.3802, 0.4125], ["As", 0.8881, 0.1312, 0.4023], ["As", 0.6184, 0.8696, 0.4065], ["As", 0.8885, 0.6168, 0.4127], ["Al", 0.0032, 0.2556, 0.3588], ["In", 0.2573, 0.0057, 0.3601], ["Al", 0.9967, 0.7445, 0.3616], ["In", 0.2487, 0.5005, 0.3626], ["Al", 0.5033, 0.2529, 0.3622], ["In", 0.75, 0.9985, 0.3602], ["Al", 0.5019, 0.7515, 0.3598], ["In", 0.749, 0.4996, 0.3636], ["As", 0.1142, 0.125, 0.3148], ["As", 0.3858, 0.375, 0.3148], ["As", 0.1142, 0.625, 0.3148], ["As", 0.3858, 0.875, 0.3148], ["As", 0.6142, 0.125, 0.3148], ["As", 0.8858, 0.375, 0.3148], ["As", 0.6142, 0.625, 0.3148], ["As", 0.8858, 0.875, 0.3148], ["Al", 0.0, 0.0, 0.2698], ["In", 0.25, 0.25, 0.2698], ["Al", 0.0, 0.5, 0.2698], ["In", 0.25, 0.75, 0.2698], ["Al", 0.5, 0.0, 0.2698], ["In", 0.75, 0.25, 0.2698], ["Al", 0.5, 0.5, 0.2698], ["In", 0.75, 0.75, 0.2698], ["As", 0.1142, 0.375, 0.2249], ["As", 0.3858, 0.125, 0.2249], ["As", 0.1142, 0.875, 0.2249], ["As", 0.3858, 0.625, 0.2249], ["As", 0.6142, 0.375, 0.2249], ["As", 0.8858, 0.125, 0.2249], ["As", 0.6142, 0.875, 0.2249], ["As", 0.8858, 0.625, 0.2249], ["Al", 0.0, 0.25, 0.1799], ["In", 0.25, 0.0, 0.1799], ["Al", 0.0, 0.75, 0.1799], ["In", 0.25, 0.5, 0.1799], ["Al", 0.5, 0.25, 0.1799], ["In", 0.75, 0.0, 0.1799], ["Al", 0.5, 0.75, 0.1799], ["In", 0.75, 0.5, 0.1799], ["As", 0.1142, 0.125, 0.1349], ["As", 0.3858, 0.375, 0.1349], ["As", 0.1142, 0.625, 0.1349], ["As", 0.3858, 0.875, 0.1349], ["As", 0.6142, 0.125, 0.1349], ["As", 0.8858, 0.375, 0.1349], ["As", 0.6142, 0.625, 0.1349], ["As", 0.8858, 0.875, 0.1349], ["Al", 0.9991, 0.0018, 0.09], ["In", 0.2528, 0.2492, 0.0867], ["Al", 0.9984, 0.5024, 0.0891], ["In", 0.2568, 0.7439, 0.0885], ["Al", 0.4957, 0.0038, 0.088], ["In", 0.7512, 0.2475, 0.0886], ["Al", 0.5021, 0.4947, 0.0868], ["In", 0.7478, 0.7509, 0.089], ["As", 0.1108, 0.3781, 0.0437], ["As", 0.3928, 0.1324, 0.0375], ["As", 0.1182, 0.8791, 0.0484], ["As", 0.3865, 0.6145, 0.0397], ["As", 0.6183, 0.368, 0.0403], ["As", 0.8834, 0.1177, 0.0418], ["As", 0.5982, 0.8656, 0.0458], ["As", 0.8877, 0.6312, 0.0418], ["Al", 0.9746, 0.272, 0.0004], ["In", 0.2614, 0.9831, 0.9997], ["Al", 0.0284, 0.7443, 0.0014], ["In", 0.2233, 0.519, 0.9948], ["Al", 0.5434, 0.2242, 0.9877], ["In", 0.7389, 0.9831, 0.002], ["Al", 0.4677, 0.7677, 0.9945], ["In", 0.7642, 0.4901, 0.9978], ["O", 0.9008, 0.2287, 0.7384], ["O", 0.5346, 0.7296, 0.9487], ["Sc", 0.9495, 0.5908, 0.5597], ["Sc", 0.4083, 0.6312, 0.606], ["Sc", 0.2814, 0.6221, 0.532], ["Sc", 0.94, 0.1689, 0.6807], ["O", 0.8077, 0.0957, 0.6509], ["O", 0.4844, 0.8046, 0.7329], ["O", 0.2414, 0.1904, 0.5743], ["O", 0.3564, 0.2751, 0.7281], ["Sc", 0.3942, 0.4617, 0.7374], ["Sc", 0.4013, 0.7032, 0.6969], ["O", 0.3358, 0.4646, 0.5813], ["Sc", 0.5434, 0.8959, 0.6222], ["O", 0.4022, 0.8859, 0.475], ["O", 0.4637, 0.2184, 0.5466], ["Sc", 0.9764, 0.7115, 0.8468], ["O", 0.3857, 0.9351, 0.5738], ["O", 0.159, 0.2081, 0.7823], ["Sc", 0.5371, 0.0347, 0.8343], ["Sc", 0.7284, 0.2413, 0.6337], ["O", 0.2521, 0.691, 0.5854], ["N", 0.4138, 0.7791, 0.6398], ["Sc", 0.252, 0.0234, 0.7905], ["Sc", 0.1267, 0.9891, 0.6802], ["Sc", 0.3448, 0.108, 0.6942], ["O", 0.0832, 0.9296, 0.7768], ["O", 0.613, 0.81, 0.574], ["Sc", 0.177, 0.2109, 0.6318], ["N", 0.3144, 0.8501, 0.7989], ["O", 0.7089, 0.4535, 0.8495], ["O", 0.56, 0.0664, 0.5997], ["Sc", 0.0656, 0.5521, 0.7694], ["O", 0.9461, 0.9413, 0.4808], ["Sc", 0.9855, 0.2399, 0.7914], ["O", 0.2381, 0.7028, 0.7082], ["Sc", 0.4166, 0.4963, 0.8316], ["O", 0.1303, 0.6947, 0.7978], ["O", 0.6351, 0.3542, 0.6644], ["O", 0.8267, 0.2796, 0.8164], ["O", 0.9189, 0.6096, 0.801], ["O", 0.7559, 0.9922, 0.7401], ["O", 0.3952, 0.4737, 0.4975], ["Sc", 0.2486, 0.736, 0.8422], ["Sc", 0.221, 0.2392, 0.8429], ["N", 0.4763, 0.9674, 0.8902], ["O", 0.9023, 0.0814, 0.8058], ["O", 0.2036, 0.7469, 0.5015], ["O", 0.8872, 0.3747, 0.977], ["Sc", 0.4683, 0.7599, 0.7913], ["Sc", 0.1437, 0.7799, 0.9252], ["Sc", 0.5873, 0.9352, 0.7319], ["O", 0.1625, 0.1684, 0.6931], ["O", 0.1895, 0.0044, 0.9406], ["O", 0.2986, 0.1949, 0.8982], ["Sc", 0.6979, 0.7122, 0.9218], ["Sc", 0.0926, 0.1249, 0.9101], ["O", 0.4929, 0.0776, 0.7243], ["O", 0.9657, 0.0017, 0.7035], ["Sc", 0.6241, 0.0009, 0.9215], ["O", 0.8378, 0.7458, 0.8839], ["O", 0.8097, 0.9855, 0.5562], ["O", 0.6139, 0.7573, 0.8715], ["N", 0.4182, 0.5275, 0.6736], ["O", 0.7228, 0.2582, 0.5738], ["O", 0.7044, 0.7219, 0.7789], ["Sc", 0.7227, 0.8147, 0.8273], ["Sc", 0.3484, 0.3409, 0.5359], ["O", 0.9614, 0.4715, 0.8822], ["Sc", 0.7646, 0.1484, 0.7665], ["O", 0.6101, 0.5994, 0.4843], ["O", 0.513, 0.3094, 0.946], ["O", 0.7244, 0.5522, 0.696], ["N", 0.1752, 0.0542, 0.8496], ["Sc", 0.4915, 0.2117, 0.765], ["O", 0.1154, 0.8383, 0.6502], ["O", 0.2161, 0.4697, 0.7385], ["Sc", 0.1422, 0.4732, 0.8855], ["O", 0.7075, 0.5382, 0.9391], ["O", 0.0329, 0.5515, 0.5068], ["Sc", 0.8095, 0.6305, 0.7449], ["Sc", 0.0217, 0.9739, 0.8353], ["O", 0.7504, 0.164, 0.5004], ["Sc", 0.1306, 0.1445, 0.5302], ["O", 0.2399, 0.4445, 0.9369], ["Sc", 0.3037, 0.0119, 0.8928], ["N", 0.2755, 0.4106, 0.8517], ["Sc", 0.1594, 0.5574, 0.6867], ["O", 0.0965, 0.9779, 0.5537], ["O", 0.0687, 0.2706, 0.8744], ["Sc", 0.2671, 0.8493, 0.6147], ["O", 0.0193, 0.4042, 0.7943], ["O", 0.7394, 0.818, 0.5043], ["O", 0.4907, 0.3849, 0.7859], ["O", 0.1258, 0.0966, 0.4684], ["O", 0.5689, 0.5657, 0.6001], ["Sc", 0.4576, 0.788, 0.8965], ["O", 0.6983, 0.0193, 0.8665], ["O", 0.6373, 0.9044, 0.6722], ["Sc", 0.8096, 0.1449, 0.8593], ["Sc", 0.1971, 0.8077, 0.7559], ["O", 0.1314, 0.6461, 0.8818], ["O", 0.2816, 0.021, 0.6417], ["N", 0.8695, 0.3213, 0.66], ["O", 0.4168, 0.5998, 0.7686], ["Sc", 0.9752, 0.7391, 0.6602], ["O", 0.664, 0.2707, 0.7424], ["O", 0.7832, 0.6361, 0.5604], ["O", 0.3545, 0.8478, 0.979], ["Sc", 0.9817, 0.4331, 0.6339], ["O", 0.8729, 0.8563, 0.6255], ["Sc", 0.0639, 0.8476, 0.5166], ["O", 0.9331, 0.4196, 0.5752], ["Sc", 0.665, 0.3646, 0.7996], ["O", 0.7785, 0.2717, 0.9011], ["Sc", 0.8647, 0.2943, 0.5417], ["O", 0.5805, 0.9049, 0.799], ["O", 0.9948, 0.8265, 0.9587], ["O", 0.9955, 0.6039, 0.6225], ["O", 0.6231, 0.1059, 0.9723], ["O", 0.3941, 0.1184, 0.8069], ["O", 0.4954, 0.4308, 0.8792], ["N", 0.7408, 0.8868, 0.9458], ["N", 0.0077, 0.5856, 0.7113], ["O", 0.9641, 0.7676, 0.5513], ["O", 0.8948, 0.8493, 0.8143], ["O", 0.2194, 0.2832, 0.5037], ["Sc", 0.3894, 0.1101, 0.5934], ["Sc", 0.6187, 0.6385, 0.5489], ["Sc", 0.9293, 0.3342, 0.9167], ["Sc", 0.1891, 0.2985, 0.7309], ["O", 0.0461, 0.8473, 0.8777], ["Sc", 0.4787, 0.8618, 0.5322], ["O", 0.881, 0.3709, 0.4827], ["Sc", 0.3355, 0.3967, 0.6383], ["O", 0.6255, 0.1717, 0.8089], ["Sc", 0.6167, 0.1439, 0.5469], ["Sc", 0.7685, 0.3823, 0.7104], ["O", 0.4403, 0.6901, 0.541], ["Sc", 0.6484, 0.4056, 0.9043], ["Sc", 0.8956, 0.8889, 0.9152], ["Sc", 0.8738, 0.4582, 0.8263], ["O", 0.2522, 0.9824, 0.7255], ["O", 0.9783, 0.1742, 0.5537], ["Sc", 0.9151, 0.9145, 0.7555], ["O", 0.5779, 0.004, 0.5017], ["O", 0.0444, 0.0988, 0.6333], ["O", 0.1343, 0.6651, 0.9763], ["Sc", 0.8, 0.8101, 0.5676], ["N", 0.16, 0.3873, 0.652], ["O", 0.2844, 0.8259, 0.8939], ["O", 0.8749, 0.7926, 0.7115], ["O", 0.9387, 0.0522, 0.8901], ["Sc", 0.6013, 0.5125, 0.6573], ["Sc", 0.957, 0.0237, 0.5878], ["O", 0.7764, 0.4621, 0.7678], ["Sc", 0.3691, 0.3493, 0.9107], ["O", 0.0254, 0.2197, 0.9543], ["Sc", 0.8045, 0.9374, 0.6751], ["Sc", 0.7802, 0.9842, 0.4981], ["O", 0.3595, 0.227, 0.6419], ["O", 0.4043, 0.6702, 0.8481]]}, "definitions": "The barrier for holes is the channel's valence edge less the insulator's, and that for electrons is the insulator's conduction edge less the channel's. By our own rule, the glass's valence edge passes over one filled level for every 20 anions, which in oxides usually puts it 0.2 to 0.7 eV under the highest, and with nitrogen can put it further. Its conduction edge passes over up to as many empty levels that are spread over fewer than ten atoms.", "run_times": ["r²SCAN and HSE06 on the channel's crystal in our DFT code (8 atoms): 322 s on 16 vCPUs (Intel Xeon).", "melt, quench and vibrations of the glass with PET-MAD, 6 runs (107 atoms): 2,250 to 2,379 s each on 4 vCPUs (AMD EPYC).", "r²SCAN relaxation of the glass in our DFT code, 6 runs (107 atoms): 133 to 619 s each on 16 vCPUs (AMD EPYC, Intel Xeon).", "levels of the glass in our DFT code, once with HSE06 and twice with dielectric-dependent PBE0, 6 runs (107 atoms): 190 to 621 s each on 16 vCPUs (AMD EPYC, Intel Xeon).", "melt and quench of the insulator on the channel with PET-MAD, 10 runs (250 atoms): 735 to 2,441 s each on 16 vCPUs (AMD EPYC, Intel Xeon).", "r²SCAN relaxation of the stack in our DFT code, 10 runs (250 atoms): 259 to 1,109 s each on 16 vCPUs (AMD EPYC, Intel Xeon)."]}